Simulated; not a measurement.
{"formula": "Sr2CuO2Se", "space_group": "P4/mmm", "property": "Bader charges", "method": {"name": "r²SCAN, with Bader's analysis of the density", "program": "our DFT code", "known_error": "In our tests on over 100 crystals, our DFT code's and VASP's mean charges of an element differed by 0.01 e in the median, and by about 0.3 e at most, in perchlorates, where our DFT code's match a calculation with all the electrons."}, "notes": ["A Bader charge is not an oxidation state: in a salt it's usually smaller, and in an alloy it also counts how the atoms share the space.", "Our own script averages the atoms' charges, and gives any maximum of the density on a bond between two like atoms of a non-metal or metalloid to those atoms.", "The remaining notes are on the crystal's structure and ground state.", "r²SCAN binds monovalent Cu in oxides too weakly against divalent Cu and the metal, by about 0.1 eV for each Cu atom in our test against measurement. So it makes Cu₂O unstable against CuO and Cu, though the real one is stable.", "r²SCAN can choose the wrong magnetic order, or give one to a crystal that really has none."], "caution": "The crystal's structure or ground state is in some doubt; see the notes after the results.", "values": {"mean_charges_e": {"Sr": 1.53, "Cu": 1.02, "O": -1.31, "Se": -1.47}, "mean_basin_volumes_Å3": {"Sr": 17.2, "Cu": 11.0, "O": 12.6, "Se": 35.9}}, "structure": {"cell": {"a": 3.917, "c": 6.933}, "sites": [["Sr", "2g", 0, 0, 0.2421], ["Cu", "1c", 0.5, 0.5, 0], ["O", "2f", 0, 0.5, 0], ["Se", "1d", 0.5, 0.5, 0.5]], "relaxed_in": "r²SCAN", "starting_structure": "a calculated one from the Materials Project"}, "ground_state": {"method": "r²SCAN", "program": "our DFT code", "energy_above_hull_meV_per_atom": 24, "magnetic_order": "antiferromagnetic"}, "notes_on_the_results": {"notes": ["The remaining notes are on the crystal's structure and ground state.", "Without a U, the gap in r²SCAN of a compound with moments on an open d shell can be several times too narrow."]}, "run_times": {"this_property": ["Our DFT code, r²SCAN single point with Bader charges, 2 runs (12 atoms, 200 k-points, spin-polarised): 46 to 56 s each on 4 vCPUs (AMD EPYC)."]}}